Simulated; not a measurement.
{"formula": "RaTe2", "space_group": "I4/mcm", "property": "relaxed structure and formation energy", "method": {"name": "r²SCAN+rVV10", "program": "dft", "known_error": "On compounds with a large volume per atom in our tests, it missed measured formation enthalpies by 0.06 eV per atom and volumes by 1.7% on average."}, "notes": ["A learned potential took the relaxation's first steps, and DFT finished it. No distortion of lower symmetry was looked for, except any that an order of spins or orbitals brings, so the crystal may be unstable against one.", "The values with spin–orbit coupling rest on a further run, with no atom moved. All the others leave it out.", "The hull is built from a list of measured and predicted phases of these elements, in the same method. Most of those were relaxed by a learned potential and then loosely by DFT, which in a few left the potential's cell as it was.", "The formation energy is relative to bcc Ra and trigonal Te.", "Nearly all the compounds of Ra from which the hull is built are copies of like elements' compounds, so a missing competing phase is likelier than usual.", "Radium has no stable isotope, so this crystal is radioactive.", "Without spin–orbit coupling, a narrow gap in r²SCAN+rVV10 of a compound of Sb, Te, Hg or Tl can be too wide as well as too narrow."], "structure": {"cell": {"a": 7.326, "c": 9.236}, "sites": [["Ra", "4a", 0, 0, 0.25], ["Te", "8h", 0.1346, 0.6346, 0]], "relaxed_in": "r²SCAN+rVV10", "before_relaxation": {"source": "a guess, made by putting other elements into another crystal's structure, with its cell estimated from like compounds, by learned potentials and a fit to DFT's volumes", "space_group": "I4/mcm", "cell": {"a": 7.338, "c": 9.412}, "sites": [["Ra", "4a", 0, 0, 0.25], ["Te", "8h", 0.1327, 0.6327, 0]]}}, "values": {"formation_energy_eV_per_atom": -1.355, "energy_above_hull_meV_per_atom": 9, "cohesive_energy_eV_per_atom": 3.58, "band_gap_eV": 0.85, "gap_is_direct": false, "least_direct_gap_eV": 1.47, "density_g_per_cm3": 6.45, "volume_Å3_per_atom": 41.3, "magnetic_order": "none", "formation_energy_with_spin_orbit_eV_per_atom": -1.349, "band_gap_with_spin_orbit_eV": 0.79, "least_direct_gap_with_spin_orbit_eV": 1.36, "dimensions_of_bonding": 3, "is_polar": false, "nearest_neighbours_Å": {"Te–Te": 2.79, "Ra–Te": 3.67}, "neighbours": {"Ra": "8 Te at 3.67 Å", "Te": "1 Te at 2.79 Å and 4 Ra at 3.67 Å"}, "lowest_mixture_of_other_formulas": [{"formula": "RaTe3", "space_group": "P-42_1m", "share_of_atoms": 0.667, "formation_energy_eV_per_atom": -1.049, "structure_is_by_analogy": true}, {"formula": "RaTe", "space_group": "Fm-3m", "share_of_atoms": 0.333, "formation_energy_eV_per_atom": -1.994, "structure_is_by_analogy": true}], "energy_above_that_mixture_meV_per_atom": 9}, "notes_on_the_results": {"notes": ["Through its 8 Te, Ra shares faces with 2 Ra, edges with 4 Ra, and corners with 8 Ra.", "Another structure of this formula, one built by analogy with a form of BaSe₂, in space group C2/c, lies 21 meV per atom above the crystal.", "The relaxed crystal is itself among the listed phases, one built by analogy with a form of BaTe₂.", "No moments survive from a start with parallel spins.", "The band gap is indirect, from the zone-boundary point k = (0, 0, 1) to a point near k = (0.27, 0.27, 0). The least direct gap lies at a point near k = (0.24, 0.24, 0). Here k is in the reciprocal axes of the conventional cell."]}, "run_times": {"relaxation_and_ground_state": ["The learned potential PET-MAD, first guess at the structure, which DFT may not use (6 atoms): 15 s on 4 vCPUs (AMD EPYC).", "r²SCAN+rVV10 single point, 2 runs (6 atoms): 22 s (75 k-points) and 38 s (45 k-points, spin-polarised) on 4 vCPUs (Intel Xeon).", "r²SCAN+rVV10 relaxation, 3 runs (6 atoms): from 35 s (72 k-points, 2 steps) to 98 s (45 k-points, 7 steps) on 4 vCPUs (Intel Xeon), summing to 3.4 min.", "r²SCAN+rVV10 single point with band energies, 2 runs (6 atoms, 5×5×5 k-mesh): 20 s (bands at 11 k-points) and 59 s (bands at 60 k-points) on 4 vCPUs (Intel Xeon).", "r²SCAN+rVV10+SOC single point with band energies (6 atoms, 75 k-points, bands at 10 k-points): 43 s on 16 vCPUs (Intel Xeon).", "Together these used 35 vCPU-minutes."]}}